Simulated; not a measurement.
{"formula": "Tl3AsS4", "space_group": "Pnma", "property": "an insulator's quasiparticle gap, with spin–orbit coupling", "method": {"name": "G₀W₀ with spin–orbit coupling, starting from the crystal as relaxed in r²SCAN+rVV10", "program": "dft", "run_in": "G₀W₀ with spin–orbit coupling", "as_run": ["G₀W₀ from r²SCAN, by the DFT code, on the structure that r²SCAN+rVV10 relaxed in the DFT code, with the screening's full dependence on frequency and without phonons. Each band edge is then moved as spin–orbit coupling moves it in r²SCAN."], "by_quantity": ["band gap, least direct gap: G₀W₀ from r²SCAN, plus r²SCAN's shift by spin–orbit coupling"], "in_general": "One step of many-body perturbation theory corrects the band edges, usually r²SCAN's. With elements beyond Ni, each then moves as spin–orbit coupling moves it in r²SCAN. Excitons and phonons are left out. On 23 heavy-atom crystals it missed measured gaps by 0.2 eV on average and 0.9 at worst, mostly too wide. Beyond those, CsF's was 0.8 too narrow. Copper's filled d levels make gaps about 1 eV too narrow, probably partly because our basis is incomplete. The DFT code calculates the quasiparticle levels, and r²SCAN's with and without the coupling. Our own scripts extrapolate the first in plane waves and k-points, interpolate them onto the crystal's denser bands, and add the coupling's effect.", "caveats": ["No parameter was fitted to measurement, but r²SCAN is G₀W₀'s usual start here because it came nearest to measured gaps in tests, which may have included this crystal."]}, "notes": ["G₀W₀ from r²SCAN, by the DFT code, on the structure that r²SCAN+rVV10 relaxed in the DFT code, with the screening's full dependence on frequency and without phonons. Each band edge is then moved as spin–orbit coupling moves it in r²SCAN."], "caution": "Some of these results are doubtful; see the notes after them.", "values": {"band_gap_by_G₀W₀_plus_r²SCAN's_shift_by_spin–orbit_coupling_in_eV": 2.51, "least_direct_gap_by_G₀W₀_plus_r²SCAN's_shift_by_spin–orbit_coupling_in_eV": 2.55, "excess_of_the_least_direct_gap_over_the_band_gap_by_G₀W₀_plus_r²SCAN's_shift_by_spin–orbit_coupling_in_eV": 0.04}, "structure": {"cell": {"a": 8.889, "b": 10.781, "c": 9.083}, "sites": [["Tl", "4c", 0.1121, 0.25, 0.1098], ["Tl", "8d", 0.0633, 0.5485, 0.3045], ["As", "4c", 0.2187, 0.25, 0.5271], ["S", "4c", 0.1936, 0.25, 0.7674], ["S", "4c", 0.494, 0.25, 0.0674], ["S", "8d", 0.1565, 0.5854, 0.9644]], "relaxed_in": "r²SCAN+rVV10", "starting_structure": "a measured one from the Crystallography Open Database"}, "notes_on_the_results": {"notes": ["Band gap in G₀W₀, with spin–orbit coupling: 2.51 eV, indirect, from the zone-boundary point k = (0, 0, 0.5) to a point near k = (0.21, 0, 0). The least direct gap is 2.55 eV, at a point near k = (0, 0, 0.17). Other k-points, in another valley or along a flat band, lie so near an edge in energy that whether the gap is direct is too close to tell. Here k is in the reciprocal axes of the conventional cell. Without the coupling the band gap is 2.59 eV. The steps and the error that follow are of that gap.", "In r²SCAN without rVV10, G₀W₀'s two edge states lie 1.71 eV apart. With bare exact exchange in place of r²SCAN's exchange and correlation they would lie 7.3 eV apart, so screening takes back 4.8 eV. The quasiparticles' weights Z are 0.76 at the top and 0.78 at the bottom.", "Convergence: 8 k-points, with the screening and the empty bands cut off at 100 eV, give an unconverged 2.53 eV. Extrapolating the mesh, from 4 and 8 points, changes that by −0.01 eV. Extrapolating the basis, by runs with harder PAW files and cutoffs of up to 260 eV on a coarser mesh, and by a remainder that is fitted to higher cutoffs in small cells, changes it by +0.07 eV. An edge lies between the mesh's points, where the correction is interpolated. The numerical error is about ±0.06 eV, mostly from the basis."], "on_the_method": {"caveats": ["An edge lies between the mesh's points, where the correction is interpolated. The numerical error is about ±0.06 eV, mostly from the basis."], "uncertainty_of_the_calculation": {"band gap": "0.06 eV"}}}, "run_times": {"this_calculation": ["G₀W₀@r²SCAN quasiparticle energies with their ground state, 3 runs (32 atoms): from 20 s (1 k-point, 2,331 bands, 105 eV screening cutoff) to 2.7 min (1 k-point, 4,393 bands, 165 eV screening cutoff) on 16 vCPUs, summing to 4.4 min.", "G₀W₀@r²SCAN quasiparticle energies with their ground state, 2 runs (32 atoms): 62 s (2×2×2 k-mesh, 2,132 bands, 100 eV screening cutoff) and 2.0 min (1 k-point, 8,490 bands, 260 eV screening cutoff) on 60 vCPUs (AMD EPYC).", "G₀W₀@r²SCAN quasiparticle energies with their ground state (32 atoms, 1 k-point, 2,132 bands, 100 eV screening cutoff): 51 s on 4 vCPUs (AMD EPYC).", "r²SCAN single point (32 atoms, 3×3×3 k-mesh): 26 s on 4 vCPUs (AMD EPYC).", "r²SCAN single point (32 atoms, 54 k-points): 10 s on 16 vCPUs (AMD EPYC).", "r²SCAN single point with band energies, 4 runs (32 atoms, 3×3×3 k-mesh): from 7 s (bands at 3 k-points) to 34 s (bands at 49 k-points) on 16 vCPUs, summing to 1.7 min.", "r²SCAN+SOC single point with band energies (32 atoms, 3×3×3 k-mesh, with a search for the band edges over many further k-points): 48 s on 16 vCPUs (AMD EPYC).", "r²SCAN+rVV10 single point with band energies (32 atoms, 3×3×3 k-mesh, bands at 3 k-points): 12 s on 16 vCPUs (Intel Xeon).", "Together these used 5.1 vCPU-hours."]}}